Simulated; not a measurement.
{"formula": "Pb4SnF10", "space_group": "R-3m", "property": "refractive index and optical absorption", "method": {"name": "r²SCAN by independent particles, moved to HSE06's gap, without excitons, local fields, phonons or spin–orbit coupling", "program": "dft", "known_error": "In our tests on 54 crystals with direct gaps over 1.2 eV, it missed the refractive index measured below the gap by 3% on average, while Abbe numbers were about a quarter too high, and absorption near the edge was often only half the measured."}, "notes": ["If p, d or f levels of Pb form a band edge, spin–orbit coupling mixes them, which can brighten a weak or forbidden transition, though not one that parity forbids.", "The onsets share the error of HSE06's gap. In our tests on ten halides of Tl or Pb, HSE06 without spin–orbit coupling missed the measured gap by 0.3 eV on average, either way.", "In our tests on five halides of Tl or Pb, HSE06's gap with the coupling was 0.4 to 1.0 eV narrower than the measured one.", "Coordinates of k are in the reciprocal axes of the conventional cell.", "The remaining notes are on the crystal's structure and ground state.", "Without spin–orbit coupling, the gap in r²SCAN of a halide of Tl or Pb is typically about 10% too narrow.", "With spin–orbit coupling a gap in r²SCAN is usually too narrow, so it needn't be nearer the real one than the gap without."], "caution": "Some of these results are doubtful; see the notes after them.", "structure": {"cell": {"a": 4.175, "c": 51.071}, "sites": [["Pb", "6c", 0, 0, 0.2002], ["Pb", "6c", 0, 0, 0.3992], ["Sn", "3a", 0, 0, 0], ["F", "6c", 0, 0, 0.0489], ["F", "6c", 0, 0, 0.15], ["F", "6c", 0, 0, 0.2507], ["F", "6c", 0, 0, 0.3491], ["F", "6c", 0, 0, 0.4496]], "relaxed_in": "r²SCAN", "starting_structure": "a calculated one from the Alexandria database"}, "values": {"refractive_index_at_long_wavelengths": 1.83, "electronic_permittivity": 3.34, "refractive_index_at_589_nm": 1.87, "birefringence_at_long_wavelengths": 0.0, "birefringence_at_589_nm": 0.001, "abbe_number": 30, "onset_of_direct_absorption_at_1_per_μm_eV": 4.67, "onset_above_band_gap_eV": 0.15, "onset_of_direct_absorption_at_10_per_μm_eV": 5.19, "direct_absorption_at_589_nm_per_μm": 0, "efficiency_of_an_ideal_solar_cell_0.5_μm_thick_by_direct_absorption_percent": 0.0}, "ground_state": {"method": "r²SCAN", "program": "dft", "energy_above_hull_meV_per_atom": 33, "magnetic_order": "none"}, "notes_on_the_results": {"notes": ["Every transition is moved up by 0.77 eV, which makes the least direct gap 4.66 eV, as in HSE06. The band gap in HSE06 is 4.52 eV, and without phonons nothing is absorbed between the two.", "The transition across r²SCAN's least direct gap, at the zone-boundary point k = (0, 0.5, 1), is weak: its Kane energy 2|p|²/m is 0.50 eV, as a mean over polarisations (0.48 across c and 0.54 along c). The first transition at that point whose mean Kane energy is 1 eV or more lies 0.57 eV higher.", "Up to 12 eV, the mean ε₂, smoothed by 0.1 eV, has 5 peaks, of which the lowest in energy and the most prominent are 1.6 at 5.4 eV, 5.3 at 6.6 eV, 5.5 at 9.2 eV and 4.5 at 11.0 eV.", "Spin–orbit coupling, which is left out, narrows the least direct gap by 0.32 eV, and may move the onsets by as much."]}, "run_times": {"this_property": ["HSE06 single point with band energies (15 atoms, 25 k-points, bands at 4 k-points): 26 s on 16 vCPUs (Intel Xeon).", "r²SCAN single point with independent-particle optics (15 atoms, 100 k-points, 122 bands, k·p interpolation between the k-points): 79 s on 4 vCPUs (Intel Xeon).", "r²SCAN single point with independent-particle optics (15 atoms, 100 k-points, 1 k-point for the optics, 29 empty bands): 25 s on 4 vCPUs (Intel Xeon).", "Together these used 14 vCPU-minutes."]}}